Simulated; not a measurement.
{"formula": "LiBaAcO3", "space_group": "Cmcm", "property": "refractive index and optical absorption", "method": {"name": "r²SCAN by independent particles, moved to HSE06's gap, without excitons, local fields, phonons or spin–orbit coupling", "program": "dft", "known_error": "In our tests on 54 crystals with direct gaps over 1.2 eV, it missed the refractive index measured below the gap by 3% on average, while Abbe numbers were about a quarter too high, and absorption near the edge was often only half the measured."}, "notes": ["Coordinates of k are in the reciprocal axes of the conventional cell.", "The remaining notes are on the crystal's structure and ground state.", "The gap in r²SCAN is typically 20 to 30% too narrow, by our tests.", "With spin–orbit coupling a gap in r²SCAN is usually too narrow, so it needn't be nearer the real one than the gap without."], "caution": "Some of these results are doubtful; see the notes after them.", "values": {"refractive_index_at_long_wavelengths": 1.9, "electronic_permittivity": 3.62, "refractive_index_at_589_nm": 1.94, "refractive_index_at_589_nm_by_polarisation": {"along a": 1.97, "along b": 1.92, "along c": 1.92}, "birefringence_at_long_wavelengths": 0.051, "birefringence_at_589_nm": 0.054, "abbe_number": 36, "onset_of_direct_absorption_at_1_per_μm_eV": 4.93, "onset_above_band_gap_eV": 0.65, "onset_of_direct_absorption_at_10_per_μm_eV": 5.72, "direct_absorption_at_589_nm_per_μm": 0, "efficiency_of_an_ideal_solar_cell_0.5_μm_thick_by_direct_absorption_percent": 0.0}, "structure": {"cell": {"a": 3.728, "b": 11.529, "c": 9.774}, "sites": [["Li", "4c", 0, 0.4698, 0.25], ["Ba", "4c", 0, 0.7489, 0.25], ["Ac", "4a", 0, 0, 0], ["O", "4c", 0, 0.0668, 0.25], ["O", "8f", 0, 0.3765, 0.0907]], "relaxed_in": "r²SCAN", "starting_structure": "a calculated one from the Alexandria database"}, "ground_state": {"method": "r²SCAN", "program": "dft", "energy_above_hull_meV_per_atom": 66, "magnetic_order": "none"}, "notes_on_the_results": {"notes": ["Every transition is moved up by 0.92 eV, which makes the least direct gap 4.58 eV, as in HSE06. The band gap in HSE06 is 4.29 eV, and without phonons nothing is absorbed between the two.", "The transition across r²SCAN's least direct gap, at the zone-boundary point k = (0, 1, 0), is weak: its Kane energy 2|p|²/m is 0.12 eV, as a mean over polarisations (0.00 along a, 0.00 along b and 0.35 along c). The first transition at that point whose mean Kane energy is 1 eV or more lies 1.68 eV higher.", "Direct absorption that is under 1 per μm, but can still matter in a thick piece, begins at the least direct gap of 4.58 eV.", "The polarisations' onsets lie close together: their spread, from where one reaches 1 per μm to where all do, is 0.02 eV.", "Up to 12 eV, the mean ε₂, smoothed by 0.1 eV, has peaks of 4.4 at 7.1 eV and 4.8 at 8.5 eV.", "Spin–orbit coupling, which is left out, narrows the least direct gap by 0.18 eV, and may move the onsets by as much.", "The onsets share the error of HSE06's gap. In our tests on crystals other than halides to which it gave 4 to 6 eV, HSE06 missed 14 measured band gaps by 0.4 eV on average, nearly always too narrow, and 28 edges of absorption by as much, either way."]}, "run_times": {"this_property": ["HSE06 single point with band energies (12 atoms, 24 k-points, bands at 4 k-points): 16 s on 16 vCPUs (Intel Xeon).", "r²SCAN single point with independent-particle optics, 2 runs (12 atoms, 80 k-points): 40 s (1 k-point for the optics, 58 empty bands) and 13 min (77 empty bands, k·p interpolation between the k-points) on 4 vCPUs (Intel Xeon).", "Together these used 59 vCPU-minutes."]}}